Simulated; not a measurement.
{"formula": "Ba4Ru3O10", "space_group": "Cmce", "property": "relaxed structure and ground state", "method": {"name": "revPBE+D3", "program": "dft", "in_general": "The crystal is relaxed with density functional theory in a plane-wave PAW code, using revPBE+D3, with spin. That is revPBE, a GGA functional, with the D3(BJ) correction for dispersion forces. DFT starts from a learned potential's guess (PET-MAD or PET-OMat) where that lies near the starting structure, and from the starting structure too where the guess goes far. A few collinear magnetic orders are tried wherever a moment survives, and the relaxation keeps the starting symmetry unless such an order lowers it. All this is at 0 K, for perfectly ordered crystals, without zero-point energy, spin–orbit coupling or a Hubbard U."}, "values": {"volume_Å3_per_atom": 14.76, "density_g_per_cm3": 6.7, "formation_energy_eV_per_atom": -1.888, "band_gap_eV": 0.14, "least_direct_gap_eV": 0.18, "magnetic_order": "antiferromagnetic", "net_spin_moment_μB_per_formula_unit": 0.0, "largest_atomic_spin_moment_μB": 0.81}, "structure": {"cell": {"a": 5.771, "b": 13.267, "c": 13.113}, "sites": [["Ba", "8f", 0, 0.0361, 0.3614], ["Ba", "8f", 0, 0.2384, 0.1117], ["Ru", "4a", 0, 0, 0], ["Ru", "8f", 0, 0.1244, 0.8501], ["O", "8e", 0.25, 0.3773, 0.25], ["O", "8f", 0, 0.0353, 0.1532], ["O", "8f", 0, 0.2297, 0.3524], ["O", "16g", 0.2304, 0.1115, 0.965]], "relaxed_in": "revPBE+D3", "starting_structure": "a calculated one from the Materials Project", "before_relaxation": {"space_group": "Cmce", "cell": {"a": 5.823, "b": 13.325, "c": 13.107}, "sites": [["Ba", "8f", 0, 0.0352, 0.3616], ["Ba", "8f", 0, 0.2403, 0.1118], ["Ru", "4a", 0, 0, 0], ["Ru", "8f", 0, 0.1233, 0.8515], ["O", "8e", 0.25, 0.3796, 0.25], ["O", "8f", 0, 0.034, 0.1518], ["O", "8f", 0, 0.2334, 0.353], ["O", "16g", 0.2308, 0.1099, 0.9651]]}}, "notes_on_the_results": {"notes": ["Relaxed Ba₄Ru₃O₁₀: space group Cmce, 34 atoms in the primitive cell, 14.76 Å³ per atom, 6.70 g/cm³", "Neighbours: Ba1 has 10 O at 2.57 to 2.94 Å. Ba2 has 10 O at 2.72 to 3.16 Å [1 more O at 3.43 Å]. Ru1 has 6 O (4 at 2.04 and 2 at 2.06 Å) and 2 Ru at 2.57 Å [RuO₆ octahedron, angles 81 to 99°]. Ru2 has 6 O at 1.94 to 2.12 Å and 1 Ru at 2.57 Å [RuO₆ octahedron, angles 82 to 95°]. O1 has 2 Ru at 1.95 Å (179° apart) and 4 Ba (2 at 2.94 and 2 at 2.96 Å). O2 and O4 have 2 Ru at 2.02 to 2.12 Å (76 to 78° apart) and 4 Ba at 2.72 to 2.93 Å. O3 has 1 Ru at 1.94 Å and 4 Ba (1 at 2.57, 2 at 2.93 and 1 at 3.16 Å). The shortest Ba–Ru distance is 3.44 Å and Ba–Ba 3.76 Å.", "Formation energy: −1.888 eV per atom, from bcc Ba (space group Im-3m), hcp Ru (space group P6_3/mmc) and O₂ molecules.", "Magnetism: antiferromagnetic, with no net moment. Spins are opposed in all of the Ru2–Ru2 pairs at 3.90 Å and in all at 5.13 Å. The spins form alternating (001) layers, 2.6 to 3.9 Å apart. The pairs that O bridges at over 140° are Ru–O–Ru at 3.90 Å (179°), all opposed. The moments within atomic spheres, whose radii are about 0.4 of each atom's shortest bond and so grow with it, are Ru2 ±0.81, O2 ±0.04, O3 ±0.13, O4 ±0.06 μB.", "This is the lowest state found from 20 collinear starts. On the structure relaxed from parallel spins, rougher runs with fewer k-points give the states these energies in meV per magnetic atom, by the share of pairs that are opposed: this order (all of Ru2–Ru2 at 3.89 Å, all at 5.11 Å and all at 5.93 Å), −16.5; all of Ru1–Ru2 at 2.56 Å, none of Ru2–Ru2 at 3.89 Å, none at 5.11 Å and none at 5.93 Å, 0; all of Ru1–Ru2 at 2.56 Å, none of Ru2–Ru2 at 3.89 Å, none at 5.11 Å and all at 5.93 Å, +2.3. With each relaxed and with the full k-points, this state lies 28 meV per magnetic atom below the state that parallel spins led to. Some spins of a parallel start turned over by themselves, so there is no relaxed parallel state to compare with. One of the rougher runs did end with its spins parallel, at +8.1 on the list's scale. The list leaves out further states, from +4.8 up. The atoms that count as magnetic here are 2/3 of the Ru.", "Band gap (revPBE+D3): 0.14 eV, indirect, from a point near k = (0.31, 0.94, 0) to the zone-boundary point k = (0.5, 0.5, 0). At their nearest, the two edges' k-points lie 0.29 Å⁻¹ apart. The least direct gap is 0.18 eV, at a point near k = (0.4, 1, 0). Here k is in the reciprocal axes of the conventional cell."]}, "run_times": {"this_calculation": ["The learned potential PET-MAD, first guess at the structure, which DFT may not use (34 atoms): 12 s on 4 vCPUs (AMD EPYC).", "revPBE+D3 single point, 2 runs (34 atoms): 26 s (48 k-points, light settings) and 78 s (24 k-points, spin-polarised) on 4 vCPUs (Intel Xeon).", "revPBE+D3 single point, 21 runs (spin-polarised): from 9 s to 69 s (both of those: 34 atoms, 48 k-points, light settings) on 16 vCPUs, summing to 10 min.", "revPBE+D3 relaxation, 2 runs (34 atoms, 80 k-points, spin-polarised, 8 steps): 84 s to 2.8 min each on 16 vCPUs (Intel Xeon).", "revPBE+D3 single point with band energies, 2 runs (34 atoms, 80 k-points, spin-polarised): 70 s (bands at 56 k-points) and 3.8 min (bands at 72 k-points) on 16 vCPUs (AMD EPYC).", "s-dftd3, D3 dispersion energies at several volumes (34 atoms): 2 s on 4 vCPUs (AMD EPYC).", "Together these used 5.2 vCPU-hours."]}}